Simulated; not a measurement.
{"formula": "C36H36Fe2O2S2Sn", "space_group": "P1", "property": "refractive index and optical absorption", "method": {"name": "r²SCAN+rVV10 by independent particles, moved to HSE06's gap, without excitons, local fields, phonons or spin–orbit coupling", "program": "dft"}, "notes": ["The onsets rest on HSE06's gap, which is too narrow in such crystals, and leave out excitons, which lower a real edge and so take back much of that error, or reverse it. In our two tests, that gap lay 0.3 and 0.4 eV above the measured edge of absorption.", "Coordinates of k are in the reciprocal axes of the conventional cell.", "The remaining notes are on the crystal's structure and ground state.", "In a crystal of molecules, the gap in r²SCAN+rVV10 was typically 35 to 45% narrower than by G₀W₀ in our tests."], "caution": "Some of these results are doubtful; see the notes after them.", "structure": {"cell": {"a": 7.497, "b": 10.729, "c": 10.691, "alpha": 64.36, "beta": 83.87, "gamma": 76.55}, "sites": [["Fe", "1a", -0.007, 0.0041, -0.0013], ["Fe", "1a", 0.3901, 0.1693, 0.3728], ["Sn", "1a", 0.1798, 0.2353, 0.681], ["H", "1a", 0.009, 0.1982, 0.4086], ["H", "1a", 0.1229, 0.5743, 0.8835], ["H", "1a", 0.1021, 0.7131, 0.0744], ["H", "1a", 0.1437, 0.378, 0.1713], ["H", "1a", 0.1693, 0.4653, 0.731], ["H", "1a", 0.188, 0.3123, 0.8911], ["H", "1a", 0.2218, 0.9374, 0.4774], ["H", "1a", 0.2555, 0.8307, 0.204], ["H", "1a", 0.3207, 0.0775, 0.0141], ["H", "1a", 0.3294, 0.593, 0.5651], ["H", "1a", 0.3846, 0.3483, 0.7836], ["H", "1a", 0.4365, 0.2253, 0.092], ["H", "1a", 0.4469, 0.5155, 0.9027], ["H", "1a", 0.4266, 0.5202, 0.0661], ["H", "1a", 0.4812, 0.9548, 0.2812], ["H", "1a", 0.462, 0.7803, 0.8978], ["H", "1a", 0.5061, 0.9735, 0.6335], ["H", "1a", 0.5496, 0.6917, 0.633], ["H", "1a", 0.5905, 0.3848, 0.0399], ["H", "1a", 0.6835, 0.3072, 0.2642], ["H", "1a", 0.6824, 0.5761, 0.2265], ["H", "1a", 0.6772, 0.1223, 0.8299], ["H", "1a", 0.6746, 0.892, 0.0743], ["H", "1a", 0.6863, 0.9352, 0.8028], ["H", "1a", 0.7562, 0.0278, 0.4254], ["H", "1a", 0.8249, 0.8024, 0.5682], ["H", "1a", 0.8151, 0.3552, 0.6451], ["H", "1a", 0.8451, 0.2966, 0.8701], ["H", "1a", 0.8409, 0.9279, 0.2636], ["H", "1a", 0.8589, 0.1988, 0.6173], ["H", "1a", 0.8988, 0.4173, 0.9866], ["H", "1a", 0.905, 0.6708, 0.2975], ["H", "1a", 0.9159, 0.3583, 0.4876], ["H", "1a", 0.9685, 0.6365, 0.6065], ["H", "1a", 0.9507, 0.1749, 0.1389], ["H", "1a", 0.9864, 0.7736, 0.443], ["C", "1a", 0.1236, 0.1701, 0.3491], ["C", "1a", 0.1329, 0.9083, 0.8826], ["C", "1a", 0.1475, 0.8121, 0.0269], ["C", "1a", 0.1951, 0.2652, 0.2234], ["C", "1a", 0.2056, 0.0302, 0.8584], ["C", "1a", 0.237, 0.355, 0.784], ["C", "1a", 0.2338, 0.0318, 0.3846], ["C", "1a", 0.2304, 0.8732, 0.094], ["C", "1a", 0.2654, 0.0051, 0.9918], ["C", "1a", 0.3497, 0.1849, 0.1814], ["C", "1a", 0.3731, 0.0411, 0.2812], ["C", "1a", 0.3998, 0.2074, 0.5436], ["C", "1a", 0.4573, 0.6076, 0.5088], ["C", "1a", 0.4593, 0.3146, 0.4201], ["C", "1a", 0.4984, 0.5712, 0.3977], ["C", "1a", 0.5204, 0.0771, 0.5566], ["C", "1a", 0.5252, 0.4964, 0.9923], ["C", "1a", 0.5821, 0.6632, 0.546], ["C", "1a", 0.6116, 0.2528, 0.3584], ["C", "1a", 0.6067, 0.7346, 0.8977], ["C", "1a", 0.6506, 0.1049, 0.4451], ["C", "1a", 0.6554, 0.5986, 0.3175], ["C", "1a", 0.6641, 0.5879, 0.9467], ["C", "1a", 0.7314, 0.1038, 0.9275], ["C", "1a", 0.7471, 0.6824, 0.4733], ["C", "1a", 0.7297, 0.9829, 0.0564], ["C", "1a", 0.7321, 0.8216, 0.8438], ["C", "1a", 0.7792, 0.6534, 0.3563], ["C", "1a", 0.8204, 0.1969, 0.9486], ["C", "1a", 0.8169, 1.0023, 0.1569], ["C", "1a", 0.8515, 0.531, 0.946], ["C", "1a", 0.8736, 0.1342, 0.0906], ["C", "1a", 0.8884, 0.728, 0.5238], ["C", "1a", 0.9093, 0.2929, 0.5983], ["C", "1a", 0.9168, 0.7629, 0.8382], ["C", "1a", 0.9784, 0.6177, 0.8905], ["O", "1a", 0.1767, 0.4963, 0.444], ["O", "1a", 0.2386, 0.7853, 0.7138], ["S", "1a", 0.0725, 0.8764, 0.7457], ["S", "1a", 0.3418, 0.4943, 0.3516]], "relaxed_in": "r²SCAN+rVV10", "starting_structure": "a measured one from the Crystallography Open Database"}, "values": {"refractive_index_at_long_wavelengths": 1.8, "electronic_permittivity": 3.24, "refractive_index_at_589_nm": 1.83, "refractive_index_at_589_nm_by_polarisation": {"at 51° from c": 1.75, "at 41° from b": 1.85, "at 19° from a": 1.9}, "birefringence_at_long_wavelengths": 0.129, "birefringence_at_589_nm": 0.146, "abbe_number": 32, "onset_of_direct_absorption_at_1_per_μm_eV": 4.46, "onset_above_band_gap_eV": 0.09, "onset_of_direct_absorption_at_10_per_μm_eV": 5.43, "direct_absorption_at_589_nm_per_μm": 0, "efficiency_of_an_ideal_solar_cell_0.5_μm_thick_by_direct_absorption_percent": 0.0}, "ground_state": {"method": "r²SCAN+rVV10", "program": "dft", "energy_above_hull_meV_per_atom": 241, "magnetic_order": "none"}, "notes_on_the_results": {"notes": ["The shift to HSE06's gap, of 1.44 eV, is probably set by d or f levels. It would then be false for the other transitions, and this spectrum far from the real one.", "Every transition is moved up by 1.44 eV, which makes the least direct gap 4.38 eV, as in HSE06. That is also its band gap, to within 0.02 eV.", "The transition across r²SCAN+rVV10's least direct gap, at a point near k = (0.14, 0.05, 0.34), is weak: its Kane energy 2|p|²/m is 0.02 eV, as a mean over polarisations. That is summed over the 2 transitions within about 0.03 eV of the lowest. The first transition at that point whose mean Kane energy is 1 eV or more lies 1.75 eV higher.", "Some polarisation reaches 1 per μm at 4.40 eV, and at 4.79 eV all of them do, a spread of 0.39 eV. The first polarisation lies at 33° from b and the last at 53° from c, 84° apart.", "Up to 11 eV, the mean ε₂, smoothed by 0.1 eV, has peaks of 0.27 at 4.8 eV, 6.0 at 6.5 eV and 3.1 at 9.2 eV.", "If this gap lies between the filled and the empty d levels of Fe, HSE06 may overstate it, since in pyrite it sets such levels over 1 eV farther apart than GW does (Zhang and Jiang, 2021, Front. Chem. 9, 747972). The onsets would then be too high, and the index too low."], "on_the_method": {"known_error": "In our test on pyrite, in which so large a shift was set by d levels, this method put the edge of absorption over 1 eV too high."}}, "run_times": {"this_property": ["HSE06 single point with band energies (79 atoms, 12 k-points, bands at 7 k-points): 2.1 min on 32 vCPUs (Intel Xeon).", "r²SCAN+rVV10 single point with independent-particle optics (79 atoms, 36 k-points, 321 bands, k·p interpolation between the k-points): 4.8 min on 16 vCPUs (Intel Xeon).", "r²SCAN+rVV10 single point with independent-particle optics (79 atoms, 36 k-points, 1 k-point for the optics, 119 empty bands): 3.5 min on 16 vCPUs (Intel Xeon).", "Together these used 3.3 vCPU-hours."]}}